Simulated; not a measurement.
{"formula": "K2Pa(PO4)2", "space_group": "P-3", "property": "Bader charges", "method": {"name": "r²SCAN, with Bader's analysis of the density", "program": "our DFT code", "known_error": "In our tests on over 100 crystals, our DFT code's and VASP's mean charges of an element differed by 0.01 e in the median, and by about 0.3 e at most, in perchlorates, where our DFT code's match a calculation with all the electrons."}, "notes": ["Sites are numbered by element in the order of the structure's list, and are given only where an element's atoms differ by 0.05 e or more.", "A Bader charge is not an oxidation state: in a salt it's usually smaller, and in an alloy it also counts how the atoms share the space.", "Our own script averages the atoms' charges, and gives any maximum of the density on a bond between two like atoms of a non-metal or metalloid to those atoms.", "The values leave out spin–orbit coupling.", "The remaining notes are on the crystal's structure and ground state.", "Few compounds of Pa have been made, so a missing competing phase is likelier than usual.", "A partly filled 5f shell has several states in r²SCAN, and a calculation can end in one that is up to 0.1 eV per atom above the lowest, with another gap and another ranking of the magnetic orders.", "r²SCAN puts the filled 5f levels of protactinium too high and the empty ones too low, so the real gap may be much wider than r²SCAN's, as it was by 1.5 to 2 eV in our tests of three dioxides.", "With spin–orbit coupling a gap in r²SCAN is usually too narrow, so it needn't be nearer the real one than the gap without.", "r²SCAN can choose the wrong magnetic order, or give one to a crystal that really has none."], "caution": "The crystal's structure or ground state is in some doubt; see the notes after the results.", "structure": {"cell": {"a": 5.259, "c": 9.381}, "sites": [["K", "2d", "1/3", "2/3", 0.3551], ["Pa", "1a", 0, 0, 0], ["P", "2d", "1/3", "2/3", 0.7947], ["O", "2d", "1/3", "2/3", 0.6338], ["O", "6g", 0.0738, 0.3767, 0.8535]], "relaxed_in": "r²SCAN", "starting_structure": "a guess, made by putting other elements into another crystal's structure, and relaxing or resizing it with learned potentials"}, "values": {"mean_charges_e": {"K": 0.89, "Pa": 2.83, "P": 3.87, "O": -1.54}, "charges_of_unlike_sites_e": {"O1": -1.59, "O2": -1.53}, "mean_basin_volumes_Å3": {"K": 20.6, "Pa": 17.9, "P": 2.8, "O": 17.6}}, "ground_state": {"method": "r²SCAN", "program": "our DFT code", "energy_above_hull_meV_per_atom": 0, "magnetic_order": "ferromagnetic", "kind_of_order_is_decided_in_this_method": false}, "notes_on_the_results": {"notes": ["The basins leave out 8% of the cell, where the density is under 0.001 electrons per bohr³.", "The remaining notes are on the crystal's structure and ground state.", "The ground state's moments on protactinium are the spins alone, without the orbital moments that spin–orbit coupling brings. The real moments on protactinium, and their order, may be quite different, or they may vanish.", "The magnetic order is undecided, since the lowest states are too close to rank with confidence."]}, "run_times": {"this_property": ["Our DFT code, r²SCAN single point with Bader charges (13 atoms, 196 k-points, spin-polarised): 15 s on 16 vCPUs (AMD EPYC)."]}}